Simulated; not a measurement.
{"formula": "Sr2Pd3Sn4", "space_group": "Fmmm", "property": "Bader charges", "method": {"name": "r²SCAN, with Bader's analysis of the density", "program": "our DFT code", "known_error": "In our tests on over 100 crystals, our DFT code's and VASP's mean charges of an element differed by 0.01 e in the median, and by about 0.3 e at most, in perchlorates, where our DFT code's match a calculation with all the electrons."}, "notes": ["Sites are numbered by element in the order of the structure's list, and are given only where an element's atoms differ by 0.05 e or more.", "A Bader charge is not an oxidation state: in a salt it's usually smaller, and in an alloy it also counts how the atoms share the space.", "Our own script averages the atoms' charges, and gives any maximum of the density on a bond between two like atoms of a non-metal or metalloid to those atoms.", "Electrons between the atoms, as in an electride, count as an atom's unless the density has a maximum there.", "The values leave out spin–orbit coupling."], "values": {"mean_charges_e": {"Sr": 1.37, "Pd": -0.75, "Sn": -0.13}, "charges_of_unlike_sites_e": {"Pd1": -0.71, "Pd2": -0.76}, "mean_basin_volumes_Å3": {"Sr": 19.7, "Pd": 22.3, "Sn": 27.7}}, "structure": {"cell": {"a": 5.975, "b": 10.656, "c": 13.658}, "sites": [["Sr", "8i", 0, 0, 0.368], ["Pd", "4a", 0, 0, 0], ["Pd", "8e", 0.25, 0.25, 0], ["Sn", "16m", 0, 0.1714, 0.1529]], "relaxed_in": "r²SCAN", "starting_structure": "a calculated one from the Alexandria database"}, "ground_state": {"method": "r²SCAN", "program": "our DFT code", "energy_above_hull_meV_per_atom": 125, "magnetic_order": "none"}, "run_times": {"this_property": ["Our DFT code, r²SCAN single point with Bader charges (9 atoms, 480 k-points): 61 s on 4 vCPUs (Intel Xeon)."]}}